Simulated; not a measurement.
{"formula": "BaPd4Ga4", "space_group": "I4/m", "property": "relaxed structure and formation energy", "method": {"name": "r²SCAN", "program": "dft", "known_error": "On alloys and other crystals with few anions or none in our tests, it missed measured formation enthalpies by 0.05 eV per atom and volumes by 1.5% on average. Its competing phases and elements may have used any of our builds. Put on one zero, their energies agreed within 0.13 meV per atom in nine of ten, but about one magnetic run in fifty ended in another state."}, "notes": ["A learned potential took the relaxation's first steps, and DFT finished it. No distortion of lower symmetry was looked for, except any that an order of spins or orbitals brings, so the crystal may be unstable against one.", "The hull is built from a list of measured and predicted phases of these elements, in the same method. Most of those were relaxed by a learned potential and then loosely by DFT, which in a few left the potential's cell as it was.", "In our tests the cohesive energies of 22 transition metals missed by 0.4 eV per atom on average, and a compound carries its elements' errors in proportion.", "The states at the Fermi level are averaged over about 0.1 eV.", "The formation energy is relative to bcc Ba, fcc Pd (ferromagnetic in r²SCAN, unlike the real metal; the moments lower that metal by about 10 meV per Pd atom) and α-Ga.", "Our list of phases has no other structure of this formula, so none was compared."], "structure": {"cell": {"a": 8.831, "c": 4.515}, "sites": [["Ba", "2a", 0, 0, 0], ["Pd", "8h", 0.1247, 0.399, 0], ["Ga", "8h", 0.216, 0.6608, 0]], "relaxed_in": "r²SCAN", "before_relaxation": {"source": "a calculated one from the Alexandria database", "space_group": "I4/m", "cell": {"a": 8.813, "c": 4.655}, "sites": [["Ba", "2a", 0, 0, 0], ["Pd", "8h", 0.1199, 0.3915, 0], ["Ga", "8h", 0.213, 0.657, 0]]}}, "values": {"formation_energy_eV_per_atom": -0.667, "energy_above_hull_meV_per_atom": 38, "cohesive_energy_eV_per_atom": 3.98, "band_gap_eV": 0.0, "states_at_fermi_level_per_eV_per_atom": 0.3, "unenhanced_sommerfeld_coefficient_mJ_per_K2_per_mol_of_atoms": 0.7, "density_g_per_cm3": 7.94, "volume_Å3_per_atom": 19.56, "magnetic_order": "none", "dimensions_of_bonding": 3, "is_polar": false, "nearest_neighbours_Å": {"Pd–Ga": 2.45, "Ba–Ga": 3.55}, "neighbours": {"Ba": "12 Ga (4 at 3.55 and 8 at 3.66 Å) and 4 Pd at 3.69 Å", "Pd": "5 Ga (4 at 2.45 to 2.50 and 1 at 3.05 Å), 5 Pd (1 at 2.83 and 4 at 3.02 Å) and 1 Ba at 3.69 Å", "Ga": "5 Pd (4 at 2.45 to 2.50 and 1 at 3.05 Å), 2 Ga at 2.82 Å and 3 Ba (1 at 3.55 and 2 at 3.66 Å)"}, "lowest_mixture_of_other_formulas": [{"formula": "PdGa", "space_group": "P2_13", "share_of_atoms": 0.333, "formation_energy_eV_per_atom": -0.656, "structure_is_from": "the Materials Project"}, {"formula": "BaPd2Ga3", "space_group": "Cmcm", "share_of_atoms": 0.333, "formation_energy_eV_per_atom": -0.683, "structure_is_from": "Alexandria"}, {"formula": "BaPd3Ga2", "space_group": "Imma", "share_of_atoms": 0.333, "formation_energy_eV_per_atom": -0.776, "structure_is_from": "our own calculations"}], "energy_above_that_mixture_meV_per_atom": 38}, "notes_on_the_results": {"notes": ["No lower state came from starting with parallel spins."]}, "run_times": {"relaxation_and_ground_state": ["The learned potential PET-MAD, first guess at the structure, which DFT may not use (9 atoms): 12 s on 4 vCPUs (AMD EPYC).", "r²SCAN single point, 5 runs (9 atoms): from 9 s (180 k-points, light settings) to 26 s (648 k-points) on 4 vCPUs (AMD EPYC), summing to 78 s.", "r²SCAN relaxation (9 atoms, 256 k-points, 6 steps): 9 s on 16 vCPUs (AMD EPYC).", "r²SCAN single point with band energies (9 atoms, 320 k-points, bands at 193 k-points): 14 s on 16 vCPUs (AMD EPYC).", "Together these used 12 vCPU-minutes."]}}